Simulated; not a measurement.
{"property": "migration barrier of a dopant or an impurity", "host": "BN", "host_structure": "zinc-blende", "guest": "Br", "defect": "interstitial Br", "charge": 1, "unpaired_electrons": 0, "choice_of_charge": "A rough first look in r²SCAN tried the charges +1 and −1. This one was taken as the lowest of those over part of the gap. It needn't be the stable one at a given Fermi level.", "definition": "The highest point of the lowest path that was found on which the guest can travel without end in at least one direction, counted from the defect's lowest form (a form is a relaxed local minimum), at a fixed charge and spin. As for diffusion in equilibrium, the path needn't pass through that form, though a guest that starts there has to get out of it first. The guest may take a host atom's site while that atom stays beside it (within 3.3 Å for the lowest form, unless the path has a lower one, and about 4.7 Å on the way, or 0.3 Å more in the larger cell). It leaves out the energy to form the defect, and any trapping at others.", "method": "Plane-wave PAW DFT in our DFT code, on the host's r²SCAN lattice, with the supercell fixed and all atoms free. Forms were relaxed from many starts and joined by climbing-image elastic bands, in r²SCAN at 420 eV, in 128 sites with one mean-value k-point. The search then went on from its low forms and hops in 432 sites with the Γ point. In all it took 148 relaxations and 102 bands in r²SCAN. r²SCAN's barrier is from single points on the deciding structures, at 520 eV with one mean-value k-point. HSE06's adds to each of those the change from r²SCAN to HSE06 in the 128-site cell, where both relaxed the forms and the bands. HSE06 had no search of its own. The barrier has no spin polarisation. Single points at 420 eV, with the searches' k-points, then tested the lowest form and the highest saddle against r²SCAN's triplet and, if that lay under 2.5 eV above, against a start with opposite spins. Warnings about magnetism can come from those. A charged cell has a uniform background, and no correction, which would nearly cancel in a barrier. There is no zero-point, thermal, spin–orbit or added dispersion term.", "known_errors": "Against measured barriers of interstitials, r²SCAN missed 13 in covalent semiconductors, mostly silicon, by 0.11 eV on average (at worst 0.75 too low); 5 of H, Li and He in TiO₂, SnO₂ and In₂O₃ by 0.42 eV on average (at worst 1.15 too low); and 10 loosely measured ones, most in nitrides, by 0.43 eV on average (at worst 1.15 too low). HSE06 did about as well. None was of a halogen or in HfO₂, ZrO₂ or Al₂O₃, and a measured barrier can include trapping or be along a harder direction. The search can miss a lower form or path. A second one, with other random starts and twice the effort, moved 3 of 97 barriers by over 0.1 eV. VASP, on the same structures, came within 0.02 eV of 18 r²SCAN barriers of closed-shell defects in hosts with a gap, on average, and 0.11 at worst.", "migration_barrier_eV": {"r2SCAN": 5.71, "HSE06": 5.77}, "r2SCAN_barrier_is_for_travel": "in all three dimensions", "directions": {"about": "These are r²SCAN's as relaxed, and those by extent count from form A. Directions and planes are in the conventional cell, and stand for their equivalents, which together may span more dimensions than one path does. All but the lowest had a lighter search, and so are upper bounds.", "r2SCAN_barriers_by_extent_of_travel_eV": {"in all three dimensions": 5.71}, "if_it_never_rests_on_a_host_site": {"r2SCAN_barrier_eV": 0.84, "from_a_form_whose_r2SCAN_energy_is_eV": 4.86, "which_is": "Br 0.8 Å from a site of B, with a displaced B atom 1.7 Å from it. Nearest to the guest are 1 B at 1.71 Å and 2 N at 1.78 Å."}}, "path": {"about": "Structures and energies here are r²SCAN's as relaxed, before the final single points, and energies count from form A. A letter stands for all of a form's copies by symmetry, and a hop may be taken either way. Up to five of the lowest forms are listed, with those on the path. Other atoms than those named may lie well off their sites.", "forms": {"A": {"r2SCAN_energy_eV": 0.0, "is": "Br on a site of N, with a displaced N atom 2.6 Å from it. Nearest to the guest are 4 B at 1.93 to 1.97 Å and 1 N at 2.31 Å."}, "B": {"r2SCAN_energy_eV": 1.9, "is": "Br on a site of N, with a displaced N atom 3.1 Å from it. Nearest to the guest are 4 B at 1.85 to 1.93 Å and 1 N at 2.28 Å."}, "C": {"r2SCAN_energy_eV": 2.21, "is": "Br on a site of N, with a displaced N atom 3.0 Å from it. Nearest to the guest are 4 B at 1.91 Å."}, "D": {"r2SCAN_energy_eV": 2.26, "is": "Br on a site of N, with a displaced N atom 2.8 Å from it. Nearest to the guest are 4 B at 1.91 to 2.00 Å."}, "E": {"r2SCAN_energy_eV": 4.31, "is": "Br 0.3 Å from a site of N, with a displaced N atom 2.0 Å from it. Nearest to the guest are 4 B at 1.80 to 1.97 Å and 1 N at 2.01 Å."}, "F": {"r2SCAN_energy_eV": 4.86, "is": "Br 0.8 Å from a site of B, with a displaced B atom 1.7 Å from it. Nearest to the guest are 1 B at 1.71 Å and 2 N at 1.78 Å."}, "G": {"r2SCAN_energy_eV": 4.9, "is": "Br 0.6 Å from a site of N, with a displaced N atom 1.6 Å from it. Nearest to the guest are 1 N at 1.57 Å and 2 B at 1.79 to 1.80 Å."}}, "hops": [{"hop": 1, "between": ["G", "F"], "largest_moves": "Br by 0.9 Å and N by 0.7 Å", "r2SCAN_energies_along_it_eV": [4.9, 5.18, 5.71, 5.24, 4.86], "is_the_highest": true}], "a_sequence_of_hops_that_repeats": [1, 1], "at_the_highest_saddle": "Nearest to the guest are 1 N at 1.64 Å, 1 B at 1.71 Å, 1 N at 1.97 Å and 1 B at 2.03 Å.", "r2SCAN_top_of_the_lowest_path_found_that_passes_through_A_as_relaxed_eV": 6.08}, "r2SCAN_as_relaxed_by_sites_in_the_supercell_eV": {"128": 5.63, "432": 5.71, "128, for the larger cell's form and saddle": 5.72}, "structures": {"about": "The cells are the host's r²SCAN ones. The atoms are those within 4.5 Å of the guest, in Å from it, as r²SCAN relaxed them. The saddle needn't lie beside the lowest form.", "space_group": "F-43m (216)", "conventional_cell_ang": [[3.61, 0.0, 0.0], [0.0, 3.61, 0.0], [0.0, 0.0, 3.61]], "supercell_ang": [[0.0, 10.829, 10.829], [10.829, 0.0, 10.829], [10.829, 10.829, 0.0]], "lowest_form": ["Br 0.00 0.00 0.00", "B -1.20 1.13 -1.00", "B 1.00 1.13 1.20", "B -1.16 -1.05 1.16", "B 0.97 -1.42 -0.97", "N 1.57 0.64 -1.57", "N 1.77 -0.65 -1.77", "N -1.95 0.03 -1.74", "N 1.74 0.03 1.95", "N -0.16 -1.97 -1.74", "N 1.74 -1.97 0.16", "N -0.21 1.99 -1.75", "N 1.75 1.99 0.21", "N -1.94 -1.84 0.11", "N -0.11 -1.84 1.94", "N -0.10 1.85 1.95", "N -1.95 1.85 0.10", "N -1.94 0.00 1.94", "B -0.99 -0.91 -2.62", "B 2.62 -0.91 0.99", "B 0.74 1.13 -2.63", "B 2.63 1.13 -0.74", "B 0.77 2.82 -0.77", "B -2.84 -0.90 -0.80", "B 0.80 -0.90 2.84", "B -1.04 -2.79 -0.80", "B 0.80 -2.79 1.04", "B -1.01 2.76 1.01", "B -2.84 0.91 1.01", "B -1.01 0.91 2.84", "N -0.08 0.02 -3.47", "N 3.47 0.02 0.08", "N -0.12 -3.65 0.12", "N -0.12 3.67 0.12", "N -3.72 0.01 0.11", "N -0.11 0.01 3.72", "B 2.68 -2.81 -0.80", "B 0.80 -2.81 -2.68", "B 2.69 -1.11 -2.69", "B -2.85 0.92 -2.64", "B 2.64 0.92 2.85", "B -1.07 2.82 -2.65", "B 2.65 2.82 1.07", "B 0.81 2.76 2.86", "B -2.86 2.76 -0.81", "B -1.02 -2.74 2.85", "B -2.85 -2.74 1.02", "B -2.85 -0.91 2.85", "N 1.69 1.90 -3.55", "N 3.55 1.90 -1.69", "N 1.69 3.65 -1.69", "N 3.50 -1.80 1.91", "N -1.91 -1.80 -3.50", "N 1.71 -3.66 -1.71", "N -1.93 1.83 -3.52", "N 3.52 1.83 1.93", "N 1.72 -1.93 -3.59", "N 3.59 -1.93 -1.72", "N -3.72 -1.80 -1.70", "N 1.70 -1.80 3.72", "N -1.94 -3.65 -1.70", "N 1.70 -3.65 1.94", "N -3.73 1.82 -1.71", "N 1.71 1.82 3.73", "N -1.95 3.67 -1.71", "N 1.71 3.67 1.95"], "highest_saddle": ["Br 0.00 0.00 0.00", "N -0.15 1.40 0.85", "B 1.58 -0.40 -0.51", "N -0.03 -1.36 -1.43", "B -1.09 -0.39 1.67", "B -0.97 1.91 -0.28", "N -1.90 -1.19 0.61", "N -1.86 0.73 -1.24", "B -0.92 -2.14 -0.37", "B -0.92 -0.24 -2.20", "N 2.05 -1.23 0.57", "N 2.02 0.71 -1.32", "B 0.97 1.82 1.59", "N 0.01 -1.13 2.40", "B 0.95 -2.05 1.47", "B -2.74 -0.20 -0.33", "B 0.93 1.60 -2.14", "N 0.03 2.56 -1.25", "N 0.03 -2.93 0.56", "N 1.82 0.71 2.36", "N 0.03 0.68 -3.02", "N -1.83 0.69 2.41", "B 2.81 -0.20 1.49", "B 0.96 -2.12 -2.21", "N 1.89 2.56 0.58", "B 2.82 1.64 -0.32", "N -1.90 2.65 0.60", "B 0.92 -0.19 3.28", "B -2.73 1.63 1.48", "B 2.86 -2.12 -0.35", "B 0.95 3.45 -0.33", "B 2.85 -0.22 -2.23", "N 0.03 2.65 2.50", "N -1.82 -2.97 -1.25", "N 1.87 -2.96 -1.25", "N -3.61 0.71 0.58", "N -1.81 -1.12 -3.06", "N 1.86 -1.13 -3.06", "B -2.76 -2.07 1.49", "N 3.68 0.71 0.58", "B -0.87 1.64 3.31", "B -2.72 1.62 -2.14", "B -0.90 3.50 1.53", "N -3.61 -1.12 -1.24", "B 0.95 -3.84 -0.35", "B -0.89 -2.05 3.31", "B -2.71 -2.02 -2.15", "B 0.94 -0.22 -3.94", "N 3.70 -1.14 -1.26", "B -0.88 3.43 -2.16", "N -1.79 -2.94 2.38", "N 1.84 -2.92 2.37", "B -0.88 -3.84 1.48", "N 0.02 0.71 4.18", "N 0.04 -2.97 -3.09", "B -2.73 -0.21 3.31", "N -1.78 2.51 -3.04", "N 1.84 2.50 -3.03", "B -0.88 1.60 -3.93", "N 0.03 4.33 0.58", "B -2.75 3.48 -0.33", "N -3.61 -1.12 2.39"]}, "warnings_in_any_run_including_those_set_aside": {"cutoff_below_recommended": "The cutoff of 420 eV is below the recommended 500 eV.", "neb_end_point": "The last end point is at least 0.030 eV higher than another geometry on the same side of the energy maximum, so the barrier from this end point is underestimated.", "lost_moment": "An atom or the cell lost its initial magnetic moment."}, "run_times": ["a first look at one charge, with several r²SCAN relaxations side by side, in our DFT code (129 atoms): 75 s on 16 vCPUs (AMD EPYC).", "a stretch of the search, which is many r²SCAN relaxations and elastic bands, in our DFT code, 4 runs (129 to 433 atoms): 949 to 6,570 s each on 16 vCPUs (AMD EPYC).", "r²SCAN single point, in our DFT code, 2 runs (129 atoms): 14 s each on 16 vCPUs (AMD EPYC).", "r²SCAN single point, at the higher cutoff and on the finer mesh, in our DFT code, 2 runs (433 atoms): 56 to 60 s each on 16 vCPUs (AMD EPYC).", "relaxations in r²SCAN and then in HSE06, in our DFT code (129 atoms): 49 s on 16 vCPUs (AMD EPYC).", "elastic bands in r²SCAN and then in HSE06, with their ends' relaxations, in our DFT code (129 atoms): 243 s on 16 vCPUs (AMD EPYC).", "HSE06 single point, in our DFT code (129 atoms): 35 s on 16 vCPUs (AMD EPYC).", "r²SCAN single points that test a closed shell against spin-polarised states, in our DFT code, 3 runs (129 to 433 atoms): 47 to 144 s each on 16 vCPUs (AMD EPYC)."]}